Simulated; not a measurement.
{"formula": "Ag2CuBr2Cl", "space_group": "Cmc2_1", "property": "electric field gradients and quadrupole couplings", "method": {"name": "r²SCAN+rVV10", "program": "dft", "known_error": "In our tests on 74 crystals, 83 quadrupole couplings of various elements lay typically 10% from the measured ones, and within 25% four times in five, though small ones can be far off."}, "notes": ["The gradients are for atoms at rest. Vzz is the tensor's principal value of largest size. A coupling is the size of eQVzz/h, for the isotope's tabulated quadrupole moment Q (Stone, IAEA, INDC(NDS)-0833, 2021).", "The remaining notes are on the crystal's structure and ground state.", "r²SCAN binds monovalent Cu in halides too weakly against divalent Cu and the metal, by 0.3 to 0.5 eV for each Cu atom in our tests against measurement. So it makes the real CuCl, CuBr and CuI unstable, and halides with less Cu too stable.", "r²SCAN+rVV10 puts Cu's and Ag's filled d levels too high, so such a compound's gap is typically 1 to 2 eV too narrow, and can close."], "caution": "The crystal's structure or ground state is in some doubt; see the notes after the results.", "structure": {"cell": {"a": 14.43, "b": 6.642, "c": 5.668}, "sites": [["Ag", "8b", 0.1637, 0.086, 0], ["Cu", "4a", 0, 0.4369, 0.4489], ["Br", "8b", 0.1561, 0.3067, 0.589], ["Cl", "4a", 0, 0.2461, 0.1049]], "relaxed_in": "r²SCAN+rVV10", "starting_structure": "a calculated one from the Alexandria database"}, "values": {"sites": {"Ag": {"Vzz_1e21_V_per_m2": 7.21, "asymmetry": 0.26}, "Cu": {"Vzz_1e21_V_per_m2": 4.81, "asymmetry": 0.69, "Vzz_axis": "at 77° to its shortest bond (to Cl)", "isotope": "63Cu", "quadrupole_coupling_size_MHz": 25.6, "highest_NQR_line_MHz": 13.8}, "Br": {"Vzz_1e21_V_per_m2": -13.3, "asymmetry": 0.44, "isotope": "79Br", "quadrupole_coupling_size_MHz": 99.2, "highest_NQR_line_MHz": 51.2}, "Cl": {"Vzz_1e21_V_per_m2": 4.75, "asymmetry": 0.44, "isotope": "35Cl", "quadrupole_coupling_size_MHz": 9.39, "highest_NQR_line_MHz": 4.85}}}, "ground_state": {"method": "r²SCAN+rVV10", "program": "dft", "energy_above_hull_meV_per_atom": 57, "magnetic_order": "none"}, "notes_on_the_results": {"notes": ["By Löwdin's projections, Cu's d orbitals hold 9.88 electrons, and dxy + dx²−y² − (dxz + dyz)/2 − dz² is −0.01, with z along the axis of Vzz. These counts move charge from anions to cations, so they compare only between sites with like neighbours, and to about 0.03 electron. A positive imbalance makes Vzz more positive, but uneven p orbitals, which aren't counted, often outweigh it.", "The remaining notes are on the crystal's structure and ground state.", "The crystal's relaxation moved far from the starting structure."]}, "run_times": {"this_property": ["r²SCAN+rVV10 single point with electric field gradients (12 atoms, 160 k-points): 33 s on 4 vCPUs (Intel Xeon).", "r²SCAN+rVV10 single point (12 atoms, 160 k-points): 58 s on 4 vCPUs (Intel Xeon).", "Together these used 6.1 vCPU-minutes."]}}